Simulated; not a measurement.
{"formula": "Ca2P2O7·2H2O", "space_group": "P-1", "property": "refractive index and optical absorption", "method": {"name": "r²SCAN by independent particles, moved to HSE06's gap, without excitons, local fields, phonons or spin–orbit coupling", "program": "dft", "known_error": "In our tests on 54 crystals with direct gaps over 1.2 eV, it missed the refractive index measured below the gap by 3% on average, while Abbe numbers were about a quarter too high, and absorption near the edge was often only half the measured."}, "notes": ["The onsets share the error of HSE06's gap. In our tests on 19 crystals other than halides to which it gave over 6 eV, HSE06 missed the measured gap, mostly an edge of absorption, by 0.65 eV on average, and was usually too narrow.", "The remaining notes are on the crystal's structure and ground state.", "The gap in r²SCAN is typically 20 to 30% too narrow, by our tests."], "structure": {"cell": {"a": 6.679, "b": 7.322, "c": 8.213, "alpha": 85.09, "beta": 77.26, "gamma": 72.56}, "sites": [["Ca", "2i", 0.1905, 0.2523, 0.0057], ["Ca", "2i", 0.2384, 0.6404, 0.2565], ["H", "2i", 0.1646, 0.2729, 0.5224], ["H", "2i", 0.1919, 0.0893, 0.6356], ["H", "2i", 0.1735, 0.0533, 0.3544], ["H", "2i", 0.3995, 0.9863, 0.2432], ["P", "2i", 0.2406, 0.5078, 0.6864], ["P", "2i", 0.3334, 0.7879, 0.8534], ["O", "2i", 0.0222, 0.5118, 0.7992], ["O", "2i", 0.101, 0.1673, 0.5615], ["O", "2i", 0.1588, 0.7605, -0.0008], ["O", "2i", 0.2483, 0.9996, 0.2444], ["O", "2i", 0.248, 0.4783, 0.5061], ["O", "2i", 0.2762, 0.7165, 0.6919], ["O", "2i", 0.3221, 0.9975, 0.8152], ["O", "2i", 0.4108, 0.3627, 0.7637], ["O", "2i", 0.4427, 0.3306, 0.1296]], "relaxed_in": "r²SCAN", "starting_structure": "a measured one from the Crystallography Open Database"}, "values": {"refractive_index_at_long_wavelengths": 1.57, "electronic_permittivity": 2.47, "refractive_index_at_589_nm": 1.58, "refractive_index_at_589_nm_by_polarisation": {"at 32° from b": 1.57, "at 48° from a": 1.59, "at 35° from c": 1.59}, "birefringence_at_long_wavelengths": 0.015, "birefringence_at_589_nm": 0.015, "abbe_number": 80, "onset_of_direct_absorption_at_1_per_μm_eV": 7.84, "onset_above_band_gap_eV": 0.78, "onset_of_direct_absorption_at_10_per_μm_eV": 8.75, "direct_absorption_at_589_nm_per_μm": 0, "efficiency_of_an_ideal_solar_cell_0.5_μm_thick_by_direct_absorption_percent": 0.0}, "ground_state": {"method": "r²SCAN", "program": "dft", "energy_above_hull_meV_per_atom": 6, "magnetic_order": "none"}, "notes_on_the_results": {"notes": ["Every transition is moved up by 1.17 eV, which makes the least direct gap 7.15 eV, as in HSE06. The band gap in HSE06 is 7.05 eV, and without phonons nothing is absorbed between the two.", "The transition across r²SCAN's least direct gap, at Γ, is forbidden or nearly so: its Kane energy 2|p|²/m is under 0.01 eV. The first transition at that point whose mean Kane energy is 1 eV or more lies 1.18 eV higher.", "Direct absorption that is under 1 per μm, but can still matter in a thick piece, begins at the least direct gap of 7.15 eV.", "Some polarisation reaches 1 per μm at 7.71 eV, and at 8.13 eV all of them do, a spread of 0.42 eV. The first polarisation lies at 24° from a and the last at 30° from c, 85° apart.", "Up to 14 eV, the mean ε₂, smoothed, has a peak of 3.2 at 11.7 eV."]}, "run_times": {"this_property": ["HSE06 single point with band energies (34 atoms, 18 k-points, bands at 7 k-points): 31 s on 16 vCPUs (AMD EPYC).", "r²SCAN single point with independent-particle optics, 2 runs (34 atoms, 60 k-points): 17 s (1 k-point for the optics, 83 empty bands) and 5.5 min (113 empty bands) on 16 vCPUs (AMD EPYC).", "Together these used 1.7 vCPU-hours."]}}